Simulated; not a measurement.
{"formula": "Tm2V2O7", "space_group": "Fd-3m", "property": "magnetic ordering temperature, exchange couplings and magnons", "method": {"name": "r²SCAN+U (U = 1 eV on V) fit to collinear orders' energies, with a classical Monte Carlo", "program": "Our DFT code and UppASD 6.0.2", "known_error": "On oxides and fluorides with a U it was mostly too low, and came within a quarter of the measured ordering temperature for 7 of 9 in our first test but only 1 of 11 in a second, where it gave 0.1 to 2 times the measured one, and it was far too high for a ferromagnetic iodide."}, "notes": ["The couplings are from the energies of collinear orders, with the relaxed crystal held. 10 runs were made, in cells of up to 44 atoms. The k-meshes have 32 to 64 points.", "The magnons are from linear spin-wave theory without anisotropy.", "The Curie–Weiss temperature is much rougher than an ordering temperature, and can have the wrong sign where couplings compete.", "A coupling's neighbours are the number of such pairs that an atom of its first site has, on average.", "With the same couplings, quantum spins S would have mean-field and Curie–Weiss temperatures (S + 1)/S times as large as these classical ones.", "With a U the couplings and magnons may still be too strong. Classical spins order too low, which can hide that in the temperature.", "The remaining notes are on the crystal's structure and ground state.", "Tm is calculated as trivalent, with its 4f electrons held in the core, so their moment and levels are left out. Its PAW file is pslibrary's, regenerated with an added f projector that was set by agreement with VASP.", "Tm's empty 4f level may really lie below the conduction band, and narrow the gap.", "r²SCAN+U can choose the wrong magnetic order, or give one to a crystal that really has none.", "A U can give moments to a compound with one d electron that really has none, as it does the metal SrVO₃, and VO₂, whose ions really pair."], "caution": "The crystal's structure or ground state is in some doubt; see the notes after the results.", "structure": {"origin_choice": 2, "cell": {"a": 9.903}, "sites": [["Tm", "16c", 0, 0, 0], ["V", "16d", 0.5, 0.5, 0.5], ["O", "8a", 0.125, 0.125, 0.125], ["O", "48f", 0.4176, 0.125, 0.125]], "relaxed_in": "r²SCAN+U (U = 1 eV on V)", "starting_structure": "a calculated one from the Materials Project"}, "values": {"curie_temperature_without_4f_moments_K": 60, "mean_field_temperature_without_4f_moments_K": 87, "curie_weiss_temperature_without_4f_moments_K": 87, "model_keeps_the_order": true, "magnon_bandwidth_meV": 60, "spin_wave_stiffness_meV_Å2": 105, "exchange_stiffness_pJ_per_m": 0.69, "mean_spins_with_what_they_induce_μB": {"V": 1.0}, "chief_couplings": [{"pair": "V–V", "distance_Å": 3.5, "neighbours": 6, "J_meV": 3.57}, {"pair": "V–V", "distance_Å": 6.06, "neighbours": 12, "J_meV": 0.03}, {"pair": "V–V", "distance_Å": 7.0, "neighbours": 12, "J_meV": 0.07}]}, "measured": ["The measured magnetic order of its V atoms is ferromagnetic (quoted by Ichikawa et al., arXiv:cond-mat/0502020, 2005).", "A real order can be non-collinear, or repeat over a longer distance than any of the few arrangements that are calculated."], "ground_state": {"method": "r²SCAN+U", "program": "our DFT code", "energy_above_hull_meV_per_atom": 33, "magnetic_order_without_4f_moments": "ferromagnetic"}, "notes_on_the_results": {"notes": ["They are fitted to E = −Σ J e·e over pairs of unit vectors, so a positive J favours parallel spins. There are 4 couplings, out to 7.0 Å, which take in those of longer bonds. The fit misses the energies by 0.01 meV per spin, where those energies span 15 meV per spin. The 4f spins of Tm are left out, since those electrons are held in the core. So these results are for the other spins alone. In the real crystal the 4f spins couple to those, which can change the order, its temperature and its magnons, most where the other spins' own couplings are weak.", "All of one atom's couplings add up to: V +22.6 meV.", "In the model this order is stable against every small turn, so no spiral, canting or other order lies lower.", "The remaining notes are on the crystal's structure and ground state.", "Learned potentials relaxed some other structures of this formula and put them higher, and DFT didn't calculate them, so one may still be lower."]}, "run_times": {"this_property": ["Our DFT code, r²SCAN+U single point, 3 runs (22 atoms, 4×4×4 k-mesh, spin-polarised): 20 to 38 s each on 4 vCPUs (AMD EPYC), summing to 88 s.", "Our DFT code, r²SCAN+U single point, 7 runs (44 atoms, spin-polarised): from 18 s to 77 s (both of those: 32 k-points) on 16 vCPUs (AMD EPYC), summing to 4.1 min.", "UppASD, classical Heisenberg Monte Carlo temperature scan with the model's ground state and spin waves (4 spins and 60 couplings per cell, supercells of some thousands of spins): 32 s on 16 vCPUs (AMD EPYC).", "Together these used 81 vCPU-minutes."]}}